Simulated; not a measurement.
{"formula": "Zr2Ta", "space_group": "C2/m", "property": "Bader charges", "method": {"name": "r²SCAN, with Bader's analysis of the density", "program": "our DFT code", "known_error": "In our tests on over 100 crystals, our DFT code's and VASP's mean charges of an element differed by 0.01 e in the median, and by about 0.3 e at most, in perchlorates, where our DFT code's match a calculation with all the electrons."}, "notes": ["Sites are numbered by element in the order of the structure's list, and are given only where an element's atoms differ by 0.05 e or more.", "A Bader charge is not an oxidation state: in a salt it's usually smaller, and in an alloy it also counts how the atoms share the space.", "Our own script averages the atoms' charges, and gives any maximum of the density on a bond between two like atoms of a non-metal or metalloid to those atoms.", "Electrons between the atoms, as in an electride, count as an atom's unless the density has a maximum there.", "The values leave out spin–orbit coupling."], "structure": {"cell": {"a": 10.979, "b": 3.492, "c": 7.06, "beta": 106.94}, "sites": [["Zr", "4i", 0.0104, 0, 0.2516], ["Zr", "4i", 0.3143, 0, 0.3757], ["Ta", "4i", 0.3352, 0, 0.9557]], "relaxed_in": "r²SCAN", "starting_structure": "a calculated one from the Alexandria database"}, "values": {"mean_charges_e": {"Zr": 0.48, "Ta": -0.96}, "charges_of_unlike_sites_e": {"Zr1": 0.63, "Zr2": 0.33}, "mean_basin_volumes_Å3": {"Zr": 20.1, "Ta": 24.5}}, "ground_state": {"method": "r²SCAN", "program": "our DFT code", "energy_above_hull_meV_per_atom": 106, "magnetic_order": "none"}, "run_times": {"this_property": ["Our DFT code, r²SCAN single point with Bader charges (6 atoms, 784 k-points): 44 s on 4 vCPUs (AMD EPYC)."]}}